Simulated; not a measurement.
{"formula": "SrIn6Sn5", "space_group": "Immm", "property": "orbital make-up of the electronic states", "method": {"name": "r²SCAN, with Löwdin's projections of the states", "program": "our DFT code", "known_error": "In our tests on 61 crystals, our DFT code and VASP agreed within 0.05 eV on a centre and 1 point on a share nine times in ten, but another choice of orbitals often changes a share by 10 to 60% of itself, and typically moves a centre by 0.1 eV, or by 0.3 for an early metal's d and 0.7 for a metal's p."}, "notes": ["Our DFT code projects the states on free atoms' orbitals, made orthogonal by Löwdin's method, and our own script averages over energy, so counts and shares are approximate.", "A shell's centre is the mean energy of the middle 80% of its filled states, over all its element's atoms, and its marks are the means around their 10% and 90% points. Its count includes its share of the bonds, so a formally empty shell has one too.", "Energies are from the Fermi level, and states are counted down to −17 eV. A shell may have gaps between its marks, so its centre is a mean and needn't be a level. Weight in a distant band can pull a mark far out, and the centre too.", "Densities of states are of both spins, and are converged to about 5%, except beside narrow peaks and in dips. Those at the Fermi level are averaged over about 0.1 eV, so beside a steep edge they take in its tail.", "The rest of the states lies in shells that aren't named, such as most elements' outer s, or in no orbital, as between the atoms. Most metals' empty p shells aren't projected on, so their neighbours' counts and shares take in part of that weight.", "The empty d shell of Sr is projected on for the shares, and not for the counts.", "The d shell of Sr is wide enough to take in part of the neighbours' states, so its weight at the Fermi level can be too high.", "These states are calculated without spin–orbit coupling, which would split In 5p and Sn 5p.", "The remaining notes are on the crystal's structure and ground state.", "r²SCAN puts grey tin, the reference for Sn, about 0.1 eV per atom too far below white tin, the metal (against the real difference in Mehl et al., arXiv:2010.07168). So a metal's formation energy can be about 0.1 eV too high for each Sn atom, as our fit to measured intermetallics also finds, with a wide scatter. That changes its energy above the hull only where elemental Sn is a competing phase."], "structure": {"cell": {"a": 4.387, "b": 10.287, "c": 14.745}, "sites": [["Sr", "2a", 0, 0, 0], ["In", "4h", 0, 0.2321, 0.5], ["In", "8l", 0, 0.2477, 0.1691], ["Sn", "2d", 0.5, 0, 0.5], ["Sn", "4i", 0, 0, 0.3432], ["Sn", "4j", 0.5, 0, 0.1914]], "relaxed_in": "r²SCAN", "starting_structure": "a calculated one from the Alexandria database"}, "values": {"filled_shells": {"In 5s": {"electrons_per_atom": 1.4, "centre_eV": -4.57, "lower_mark_eV": -8.1, "upper_mark_eV": -1.2}, "In 5p": {"electrons_per_atom": 1.8, "centre_eV": -3.43, "lower_mark_eV": -8.5, "upper_mark_eV": -0.5}, "Sn 5s": {"electrons_per_atom": 1.6, "centre_eV": -6.6, "lower_mark_eV": -9.8, "upper_mark_eV": -2.1}, "Sn 5p": {"electrons_per_atom": 2.4, "centre_eV": -3.05, "lower_mark_eV": -7.6, "upper_mark_eV": -0.5}}, "states_at_the_fermi_level_per_eV_per_atom": 0.51, "mean_states_per_eV_per_atom_in_ranges_from_the_fermi_level": {"−1.5 to 0 eV": 0.46, "−0.3 to 0 eV": 0.49, "0 to 0.3 eV": 0.48, "0 to 1.5 eV": 0.47}, "shares_at_the_fermi_level_percent": {"Sn 5p": 38, "In 5p": 33, "In 5s": 11, "Sn 5s": 8, "Sr 4d": 7, "the rest": 3}, "states_at_the_fermi_level_per_eV_per_atom_of_its_element": {"Sr 4d": 0.44, "In 5s": 0.11, "In 5p": 0.34, "Sn 5s": 0.097, "Sn 5p": 0.46}}, "ground_state": {"method": "r²SCAN", "program": "our DFT code", "energy_above_hull_meV_per_atom": 117, "magnetic_order": "none"}, "notes_on_the_results": {"notes": ["Within 1.5 eV of the Fermi level the density of states, per eV and atom and averaged over about 0.1 eV, is highest (0.61) at the upper end of that range. Within 1.5 eV of the Fermi level it is lowest (0.39) at +0.95 eV."]}, "run_times": {"this_property": ["Our DFT code, r²SCAN single point with density of states, 2 runs (12 atoms, 9×9×9 k-mesh, 16×16×16 k-mesh for the density of states): 2.1 to 2.2 min each on 16 vCPUs (AMD EPYC).", "Of these, the runs added for the analysis of the shells (methods run: r²SCAN) used 34 vCPU-minutes.", "Of these, the runs added for the analysis of the Fermi level (methods run: r²SCAN) used 35 vCPU-minutes.", "A calculation may also rest on runs that weren't added for it."]}}